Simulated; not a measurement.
{"material": "amorphous Ta₀.₈Y₀.₂O₂.₃ on monolayer WS₂", "family": "amorphous insulators on monolayer channels", "design": {"channel": "WS2", "host": "Ta", "guest": "Y", "share": 0.2, "nitrogen": 0}, "what": "one periodic stack of amorphous Ta₀.₈Y₀.₂O₂.₃ and monolayer WS₂, with two interfaces", "formula": "Ta27W12Y7H8O82S24", "method": "A stack is periodic, with one perfect trigonal prismatic sheet of 12 formula units between the two faces of a film of the insulator. The film was melted and quenched alone by the learned potential PET-MAD, with every mass set to 25 u, and four hydrogens on each face, which extra anions balance (two H₂O in an oxide). Restraints kept it within 21 Å, the anions apart, and each hydrogen on an anion near its face. That potential, with D3's dispersion, laid the sheet on the film and set the stack's height. Then r²SCAN+rVV10 relaxed its atoms for up to about eight steps at Γ, and r²SCAN at one other k-point lined up the sheet and the film's middle by the potentials at their atoms. The insulator's edges are medians over 6 cells of the glass alone, which PET-MAD quenched and r²SCAN relaxed. They are from PBE0 with 1/ε∞ of exact exchange, in one snapshot of PET-MAD's zero-point and 300 K vibrations. The sheet is cut from the 2H crystal, as r²SCAN+rVV10 relaxes that. Its edges are the free sheet's in HSE06, each moved as spin–orbit coupling moves r²SCAN's. The code is our DFT code, but for the crystal, the spin–orbit shifts and the glass's ε∞, which are VASP's.", "check_against_measurements": {"summary": "This method failed its check, against 20 barriers for holes by photoemission on MoS₂ and WS₂ of one or more layers. A change of insulator was 1.31 eV off (root mean square), where 0.5 was allowed and predicting no change gives 1.28. The values were 1.0 eV off, and the worst, one each of TiO₂ and ZnO, 2.5 eV. Three changes of channel on silica were 0.95 eV off, against 0.57. Six conduction edges by internal photoemission were from 0.4 eV too low to 1.4 eV too high. These figures are from before hydrogen was tethered to the anions in the melt. The channel's gap, which the barrier for electrons subtracts, is unchecked, as are the density, the permittivity and the bonds.", "properties": {}}, "caveats": ["The barriers rest on the dipoles of the film's faces, which the potential and the assumed amount of hydrogen set, and the standard errors leave that out. The potential feels no long-range field, and nothing keeps a film unpolarised. So a stack's barriers are for the film's middle, between faces whose own can differ by 2 eV. An insulator that is grown on a sheet may meet it quite differently, and its screening of the sheet's gap isn't included.", "A stack has a gap if r²SCAN gives it over 0.3 eV at its one k-point. The others are averaged in, and the mean is unsound if they are the majority.", "By our own rule, a cell is partly crystallised if its cations' strongest Bragg peak is over half a perfect crystal's. Glassy ones have 0.15 to 0.4 of it, and some lie between.", "The hybrid's gaps of these glasses can miss those of real films by about 2 eV either way. Silica's is 9.9 eV against a measured 8.9 (Afanas'ev and Stesmans, 2000).", "The quick quench leaves defects in some films, such as molecules of water, or silicon with under four anions."], "this_stack": {"electron_barrier_ev": 0.73, "hole_barrier_ev": 2.751, "r2scan_gap_at_one_k_point_ev": 2.352}, "mean_of_all_stacks": {"electron_barrier_ev": 1.006, "hole_barrier_ev": 2.474, "percent_with_a_gap": 100.0}, "partly_crystallised": false, "strongest_bragg_peak_of_the_cations": 0.202, "closest_pair_across_without_hydrogen": {"atoms": "S–O", "angstrom": 2.81}, "hydrogens_on_no_anion": 0, "oxygens_with_two_or_more_hydrogens": 2, "quench_ps": 13.8, "structure_from_learned_potential": {"lattice_angstrom": [[10.97, 0.0, 0.0], [-5.485, 9.5, 0.0], [0.0, 0.0, 25.001]], "sites_fractional": [["W", 0.1615, 0.6385, 0.0598], ["S", 0.8285, 0.3049, 0.9969], ["S", 0.8277, 0.3051, 0.1214], ["W", 0.3285, 0.9724, 0.0603], ["S", 0.9947, 0.6396, 0.9976], ["S", 0.9946, 0.6374, 0.1224], ["W", 0.1616, 0.1391, 0.0607], ["S", 0.8288, 0.8056, 0.9988], ["S", 0.8279, 0.8047, 0.1232], ["W", 0.3277, 0.4718, 0.0598], ["S", 0.9953, 0.1383, 0.9978], ["S", 0.9949, 0.14, 0.123], ["W", 0.4948, 0.805, 0.0598], ["S", 0.1616, 0.4723, 0.9972], ["S", 0.1616, 0.4726, 0.1221], ["W", 0.4944, 0.3047, 0.0605], ["S", 0.1611, 0.9719, 0.9982], ["S", 0.1619, 0.9722, 0.123], ["W", 0.6623, 0.638, 0.0601], ["S", 0.328, 0.305, 0.9978], ["S", 0.3289, 0.3072, 0.1231], ["W", 0.8295, 0.9721, 0.0605], ["S", 0.4959, 0.6386, 0.9973], ["S", 0.4953, 0.6381, 0.1218], ["W", 0.6612, 0.1384, 0.0596], ["S", 0.3284, 0.8064, 0.9978], ["S", 0.328, 0.805, 0.1223], ["W", 0.8279, 0.4715, 0.0594], ["S", 0.4943, 0.1384, 0.9975], ["S", 0.4955, 0.1389, 0.1224], ["W", 0.9947, 0.8052, 0.0606], ["S", 0.6595, 0.4698, 0.9981], ["S", 0.6627, 0.4712, 0.1222], ["W", 0.9954, 0.3054, 0.0598], ["S", 0.6629, 0.9713, 0.9977], ["S", 0.6618, 0.9721, 0.1219], ["O", 0.6746, 0.7248, 0.6081], ["Y", 0.4932, 0.9198, 0.7843], ["Ta", 0.3623, 0.1447, 0.3441], ["O", 0.5755, 0.2985, 0.7349], ["O", 0.2954, 0.6698, 0.8814], ["O", 0.6096, 0.4262, 0.6245], ["O", 0.4846, 0.1186, 0.8249], ["O", 0.1813, 0.9625, 0.5346], ["O", 0.6604, 0.0533, 0.7209], ["O", 0.7703, 0.6286, 0.9063], ["Ta", 0.8363, 0.8097, 0.643], ["O", 0.8477, 0.7715, 0.8064], ["Ta", 0.0462, 0.6847, 0.4384], ["O", 0.4801, 0.7149, 0.2438], ["O", 0.8585, 0.4899, 0.3076], ["Ta", 0.6269, 0.2913, 0.6578], ["Ta", 0.0162, 0.4767, 0.2916], ["O", 0.6699, 0.2636, 0.2383], ["O", 0.2739, 0.8555, 0.8263], ["Ta", 0.2698, 0.0257, 0.8062], ["Ta", 0.648, 0.6848, 0.7589], ["Ta", 0.8272, 0.0552, 0.715], ["O", 0.5397, 0.9381, 0.3511], ["O", 0.5784, 0.943, 0.5585], ["Y", 0.37, 0.8132, 0.2922], ["O", 0.4481, 0.3084, 0.2978], ["O", 0.2626, 0.4082, 0.6472], ["Ta", 0.6477, 0.1035, 0.3845], ["O", 0.08, 0.1795, 0.8459], ["Y", 0.9865, 0.4617, 0.5424], ["Ta", 0.8254, 0.5999, 0.8458], ["Ta", 0.5554, 0.3124, 0.8054], ["O", 0.1566, 0.6375, 0.2635], ["O", 0.6135, 0.6156, 0.4865], ["O", 0.6322, 0.5037, 0.2374], ["O", 0.7005, 0.7805, 0.4045], ["O", 0.6914, 0.2129, 0.6039], ["O", 0.1234, 0.5501, 0.6838], ["O", 0.0116, 0.6858, 0.5132], ["Ta", 0.9639, 0.5882, 0.6912], ["O", 0.4364, 0.6545, 0.5423], ["O", 0.8598, 0.6171, 0.4172], ["O", 0.4028, 0.0878, 0.4135], ["Ta", 0.6568, 0.3852, 0.2831], ["O", 0.6482, 0.5548, 0.3386], ["Ta", 0.2561, 0.01, 0.6791], ["O", 0.0093, 0.6335, 0.8661], ["Ta", 0.2929, 0.5627, 0.7045], ["Ta", 0.6795, 0.6068, 0.4108], ["O", 0.2226, 0.3959, 0.4348], ["O", 0.8281, 0.9279, 0.5113], ["O", 0.2594, 0.4083, 0.7518], ["O", 0.0986, 0.8162, 0.6642], ["O", 0.83, 0.6667, 0.6907], ["O", 0.6282, 0.0434, 0.4587], ["Ta", 0.3938, 0.7809, 0.5798], ["Ta", 0.1596, 0.647, 0.8241], ["O", 0.1566, 0.0175, 0.7483], ["O", 0.1753, 0.6951, 0.3774], ["Ta", 0.4075, 0.486, 0.4768], ["Ta", 0.0176, 0.004, 0.5217], ["O", 0.5764, 0.7697, 0.7976], ["Y", 0.4847, 0.5389, 0.2853], ["O", 0.73, 0.3903, 0.8422], ["O", 0.962, 0.8432, 0.584], ["O", 0.1829, 0.119, 0.6539], ["O", 0.9458, 0.3398, 0.2378], ["Ta", 0.0856, 0.2374, 0.6351], ["Ta", 0.111, 0.7806, 0.5839], ["Y", 0.4763, 0.5196, 0.6079], ["O", 0.3511, 0.2488, 0.8156], ["O", 0.0837, 0.4106, 0.349], ["O", 0.0249, 0.6314, 0.7639], ["O", 0.3563, 0.6083, 0.3364], ["O", 0.1982, 0.152, 0.3511], ["O", 0.896, 0.0158, 0.6449], ["O", 0.9631, 0.5946, 0.6101], ["O", 0.6058, 0.2373, 0.3499], ["O", 0.5047, 0.5884, 0.7086], ["O", 0.6264, 0.5246, 0.8015], ["O", 0.0112, 0.3283, 0.5972], ["O", 0.6227, 0.9904, 0.864], ["O", 0.8194, 0.4046, 0.6913], ["O", 0.1193, 0.9656, 0.8554], ["O", 0.3106, 0.6858, 0.7618], ["O", 0.4021, 0.656, 0.4425], ["O", 0.4854, 0.432, 0.4201], ["Ta", 0.6421, 0.139, 0.5327], ["O", 0.0814, 0.0921, 0.4572], ["O", 0.3526, 0.4629, 0.8766], ["O", 0.9872, 0.233, 0.7009], ["O", 0.4036, 0.7027, 0.6459], ["O", 0.1236, 0.4562, 0.8276], ["Y", 0.0568, 0.2045, 0.3919], ["O", 0.4802, 0.1473, 0.5191], ["O", 0.5155, 0.9888, 0.2319], ["O", 0.3571, 0.9857, 0.7386], ["Ta", 0.2417, 0.5672, 0.3975], ["O", 0.439, 0.1441, 0.6529], ["O", 0.3534, 0.8535, 0.4972], ["O", 0.8649, 0.0362, 0.7855], ["O", 0.3216, 0.992, 0.3045], ["Ta", 0.3204, 0.9929, 0.4791], ["O", 0.0804, 0.1551, 0.5651], ["O", 0.7988, 0.2915, 0.5043], ["O", 0.1952, 0.6585, 0.5666], ["O", 0.0846, 0.5345, 0.4564], ["O", 0.3745, 0.3824, 0.5372], ["O", 0.1465, 0.881, 0.4366], ["O", 0.3084, 0.8956, 0.6095], ["O", 0.7567, 0.8472, 0.7115], ["O", 0.8315, 0.151, 0.3736], ["Ta", 0.9474, 0.9721, 0.8389], ["Ta", 0.2219, 0.3524, 0.8238], ["Y", 0.6168, 0.8277, 0.4814], ["O", 0.8402, 0.9463, 0.8943], ["H", 0.5711, 0.9714, 0.2063], ["H", 0.8424, 0.2918, 0.2314], ["H", 0.5107, 0.7341, 0.2071], ["H", 0.5662, 0.0943, 0.2356], ["H", 0.3488, 0.7599, 0.8989], ["H", 0.6948, 0.9675, 0.8767], ["H", 0.3518, 0.5503, 0.886], ["H", 0.6443, 0.0788, 0.8798]]}, "structure_after_r2scan": {"lattice_angstrom": [[10.97, 0.0, 0.0], [-5.485, 9.5, 0.0], [0.0, 0.0, 25.001]], "sites_fractional": [["W", 0.1927, 0.6215, 0.0622], ["S", 0.8595, 0.2877, 0.9987], ["S", 0.8594, 0.2884, 0.1241], ["W", 0.3598, 0.9557, 0.0621], ["S", 0.0269, 0.6229, 0.9993], ["S", 0.0256, 0.6206, 0.125], ["W", 0.1932, 0.1219, 0.0621], ["S", 0.8621, 0.791, 0.0001], ["S", 0.8595, 0.7878, 0.1255], ["W", 0.3593, 0.4551, 0.0615], ["S", 0.0262, 0.1211, 0.9993], ["S", 0.0274, 0.123, 0.1252], ["W", 0.5259, 0.7879, 0.0624], ["S", 0.1925, 0.4553, 0.999], ["S", 0.1933, 0.4551, 0.1248], ["W", 0.5267, 0.289, 0.0614], ["S", 0.1928, 0.9549, 0.9994], ["S", 0.1937, 0.9558, 0.1252], ["W", 0.6943, 0.622, 0.0617], ["S", 0.3589, 0.2882, 0.9988], ["S", 0.3605, 0.2893, 0.1245], ["W", 0.8607, 0.9556, 0.0628], ["S", 0.5269, 0.6224, 0.9991], ["S", 0.5268, 0.6201, 0.1242], ["W", 0.6924, 0.122, 0.0619], ["S", 0.36, 0.7889, 0.9996], ["S", 0.359, 0.7885, 0.1251], ["W", 0.8597, 0.4549, 0.0615], ["S", 0.5262, 0.1216, 0.9987], ["S", 0.5259, 0.1234, 0.1244], ["W", 0.0268, 0.7888, 0.0627], ["S", 0.6934, 0.4552, 0.9988], ["S", 0.6937, 0.4545, 0.124], ["W", 0.0266, 0.2884, 0.0619], ["S", 0.6929, 0.9545, 0.0002], ["S", 0.6929, 0.9555, 0.125], ["O", 0.6599, 0.7188, 0.6018], ["Y", 0.4622, 0.9259, 0.7879], ["Ta", 0.3841, 0.1531, 0.3402], ["O", 0.5627, 0.2874, 0.7422], ["O", 0.2637, 0.6659, 0.8778], ["O", 0.5795, 0.4159, 0.6326], ["O", 0.4502, 0.1224, 0.8347], ["O", 0.174, 0.9646, 0.5263], ["O", 0.6248, 0.0546, 0.7198], ["O", 0.7306, 0.6413, 0.9062], ["Ta", 0.8197, 0.8244, 0.6363], ["O", 0.8166, 0.7738, 0.8039], ["Ta", 0.0482, 0.6813, 0.4336], ["O", 0.5099, 0.7312, 0.2437], ["O", 0.8795, 0.5092, 0.3072], ["Ta", 0.5942, 0.2773, 0.6637], ["Ta", 0.0427, 0.501, 0.2941], ["O", 0.6956, 0.2837, 0.2385], ["O", 0.242, 0.8573, 0.8306], ["Ta", 0.2379, 0.0298, 0.8152], ["Ta", 0.6252, 0.6944, 0.758], ["Ta", 0.7917, 0.0548, 0.7108], ["O", 0.5487, 0.9406, 0.3554], ["O", 0.5738, 0.9398, 0.5559], ["Y", 0.3967, 0.8256, 0.2886], ["O", 0.4663, 0.3178, 0.2945], ["O", 0.2379, 0.4138, 0.6446], ["Ta", 0.6553, 0.1105, 0.3861], ["O", 0.0471, 0.1832, 0.8424], ["Y", 0.9778, 0.4731, 0.5401], ["Ta", 0.7847, 0.6026, 0.8477], ["Ta", 0.5231, 0.3128, 0.81], ["O", 0.184, 0.6505, 0.2598], ["O", 0.6173, 0.624, 0.4863], ["O", 0.6557, 0.5227, 0.2379], ["O", 0.7177, 0.7916, 0.4068], ["O", 0.6489, 0.1934, 0.6092], ["O", 0.1061, 0.5548, 0.6804], ["O", 0.0161, 0.6976, 0.5083], ["Ta", 0.9467, 0.5927, 0.6857], ["O", 0.4246, 0.6457, 0.539], ["O", 0.8584, 0.6072, 0.4166], ["O", 0.4201, 0.0915, 0.4104], ["Ta", 0.6798, 0.4037, 0.283], ["O", 0.6533, 0.5652, 0.3392], ["Ta", 0.2162, 0.0191, 0.6904], ["O", 0.972, 0.6349, 0.8621], ["Ta", 0.2765, 0.5741, 0.703], ["Ta", 0.6859, 0.6126, 0.4115], ["O", 0.231, 0.3949, 0.4327], ["O", 0.8271, 0.9419, 0.5163], ["O", 0.2351, 0.415, 0.7487], ["O", 0.119, 0.8354, 0.6601], ["O", 0.8397, 0.6954, 0.6825], ["O", 0.6377, 0.056, 0.4609], ["Ta", 0.3881, 0.7797, 0.5754], ["Ta", 0.1247, 0.6509, 0.8216], ["O", 0.1119, 0.0103, 0.7585], ["O", 0.154, 0.6658, 0.3687], ["Ta", 0.4131, 0.4891, 0.4773], ["Ta", 0.0174, 0.018, 0.5228], ["O", 0.55, 0.7772, 0.7953], ["Y", 0.4961, 0.5439, 0.2824], ["O", 0.6882, 0.3945, 0.8517], ["O", 0.9664, 0.8608, 0.5847], ["O", 0.1345, 0.1189, 0.6636], ["O", 0.9644, 0.3562, 0.2434], ["Ta", 0.0591, 0.2464, 0.6349], ["Ta", 0.116, 0.7952, 0.5786], ["Y", 0.458, 0.5171, 0.6093], ["O", 0.3183, 0.2509, 0.8149], ["O", 0.101, 0.4066, 0.3459], ["O", 0.0113, 0.6446, 0.7584], ["O", 0.3678, 0.6142, 0.3348], ["O", 0.2194, 0.1565, 0.3514], ["O", 0.8599, 0.023, 0.6388], ["O", 0.96, 0.6105, 0.6067], ["O", 0.6197, 0.2465, 0.3486], ["O", 0.4826, 0.5917, 0.7075], ["O", 0.6003, 0.5268, 0.7977], ["O", 0.9757, 0.3245, 0.5947], ["O", 0.5816, 0.979, 0.8684], ["O", 0.7976, 0.4127, 0.6881], ["O", 0.0834, 0.9669, 0.8626], ["O", 0.2872, 0.6956, 0.7597], ["O", 0.4085, 0.6563, 0.4394], ["O", 0.4965, 0.4351, 0.422], ["Ta", 0.6292, 0.1395, 0.5345], ["O", 0.0746, 0.0926, 0.4559], ["O", 0.3216, 0.4689, 0.871], ["O", 0.9526, 0.234, 0.6996], ["O", 0.3917, 0.7082, 0.6438], ["O", 0.0879, 0.4595, 0.8225], ["Y", 0.0655, 0.202, 0.3867], ["O", 0.4673, 0.1416, 0.5172], ["O", 0.5668, 0.0113, 0.2377], ["O", 0.328, 0.0024, 0.7479], ["Ta", 0.2474, 0.5618, 0.395], ["O", 0.3959, 0.1416, 0.66], ["O", 0.354, 0.8512, 0.4886], ["O", 0.8341, 0.0324, 0.7801], ["O", 0.3434, 0.0009, 0.3002], ["Ta", 0.3189, 0.9901, 0.4726], ["O", 0.0835, 0.1718, 0.5662], ["O", 0.778, 0.3048, 0.51], ["O", 0.1876, 0.6595, 0.5647], ["O", 0.0932, 0.5392, 0.4562], ["O", 0.3777, 0.3831, 0.5374], ["O", 0.1546, 0.8769, 0.4263], ["O", 0.3151, 0.9047, 0.593], ["O", 0.7288, 0.8463, 0.7055], ["O", 0.8386, 0.1562, 0.3763], ["Ta", 0.9191, 0.977, 0.8366], ["Ta", 0.1874, 0.3582, 0.8202], ["Y", 0.6203, 0.834, 0.4795], ["O", 0.8031, 0.9484, 0.8889], ["H", 0.6257, 0.9934, 0.2141], ["H", 0.8611, 0.3076, 0.2365], ["H", 0.5526, 0.7565, 0.2089], ["H", 0.611, 0.1168, 0.238], ["H", 0.3172, 0.7498, 0.8989], ["H", 0.6581, 0.959, 0.8784], ["H", 0.3166, 0.5565, 0.8803], ["H", 0.5927, 0.0568, 0.8901]]}, "definitions": "The barrier for holes is the channel's valence edge less the insulator's, and that for electrons is the insulator's conduction edge less the channel's. By our own rule, the glass's valence edge passes over one filled level for every 20 anions, which in oxides usually puts it 0.2 to 0.7 eV under the highest, and with nitrogen can put it further. Its conduction edge passes over up to as many empty levels that are spread over fewer than ten atoms.", "run_times": ["r²SCAN and HSE06 on the channel in our DFT code, 2 runs (3 to 12 atoms): 22 to 28 s each on 16 vCPUs (AMD EPYC, Intel Xeon).", "melt, quench and vibrations of the glass with PET-MAD, 6 runs (99 atoms): 1,159 to 2,492 s each on 4 vCPUs (AMD EPYC, Intel Xeon).", "r²SCAN relaxation of the glass in our DFT code, 6 runs (99 atoms): 208 to 518 s each on 16 vCPUs (AMD EPYC, Intel Xeon).", "levels of the glass in our DFT code, once with HSE06 and twice with dielectric-dependent PBE0, 6 runs (99 atoms): 199 to 825 s each on 16 vCPUs (AMD EPYC, Intel Xeon).", "melt and quench of the film with PET-MAD, 16 runs (124 atoms): 1,203 to 2,579 s each on 4 vCPUs (AMD EPYC, Intel Xeon).", "relaxation of the sheet on the film with PET-MAD and D3, 16 runs (160 atoms): 367 to 577 s each on 4 vCPUs (AMD EPYC, Intel Xeon).", "r²SCAN+rVV10 relaxation of the stack in our DFT code, 16 runs (160 atoms): 64 to 126 s each on 16 vCPUs (AMD EPYC, Intel Xeon)."]}